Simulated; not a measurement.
{"formula": "Fe5SiB2", "space_group": "I4/mcm", "property": "plasma frequency and Fermi velocity", "method": {"name": "r²SCAN", "program": "The DFT code and BoltzTraP2 26.3.1", "known_error": "In our tests on 28 metals, its plasma frequencies missed the measured ones by 13% in the median and were mostly too high, most of all in the magnets Fe and FeSn, at 1.7 and 2.6 times the measured."}, "notes": ["BoltzTraP2 interpolated the bands from 301 irreducible k-points. The sums over the Fermi surface are at 300 K, without spin–orbit coupling. The plasma frequency is Drude's, unscreened. All electrons are taken to have one mean free path λ, which isn't calculated. Correlations that make electrons heavier are left out.", "These are the figures of the magnetic order that is given, and can change much with that order.", "The remaining notes are on the crystal's structure and ground state.", "r²SCAN can give a metal moments that are too large, or that the real one lacks, and can choose the wrong order."], "values": {"plasma_frequency_eV": 3.89, "rms_fermi_velocity_1e5_m_per_s": 3.35, "resistivity_times_mean_free_path_1e-16_ohm_m2": 13.0, "lowest_plasma_frequency_eV": 3.81, "highest_plasma_frequency_eV": 4.04, "resistivity_times_mean_free_path_along_best_axis_1e-16_ohm_m2": 11.4, "resistivity_times_mean_free_path_along_worst_axis_1e-16_ohm_m2": 14.0, "spin_polarisation_of_current_percent": 43}, "structure": {"cell": {"a": 5.549, "c": 10.262}, "sites": [["Fe", "4c", 0, 0, 0], ["Fe", "16l", 0.1683, 0.6683, 0.1381], ["Si", "4a", 0, 0, 0.25], ["B", "8h", 0.3825, 0.8825, 0]], "relaxed_in": "r²SCAN", "starting_structure": "a calculated one from the Materials Project"}, "ground_state": {"method": "r²SCAN", "program": "dft", "energy_above_hull_meV_per_atom": 0, "magnetic_order": "ferromagnetic"}, "notes_on_the_results": {"notes": ["The plasma frequency is 3.81 eV in the ab plane and 4.04 along c, with a root mean square of 3.89.", "The resistivity times λ is 14.0 × 10⁻¹⁶ Ω m² in the ab plane and 11.4 along c, with a harmonic mean of 13.0.", "The mean plasma frequency is 3.29 eV for the majority spin and 2.08 eV for the minority spin, which add in squares. In these sums the two spins have 0.16 and 0.35 states per eV and atom, with root-mean-square velocities of 5.06 and 2.16 × 10⁵ m/s. With one relaxation time, the current's spin polarisation is 43%, in favour of the majority spin."]}, "run_times": {"this_property": ["r²SCAN single point with band energies, 5 runs (16 atoms, 600 k-points, spin-polarised): from 21 s (bands at 50 k-points) to 91 s (bands at 320 k-points) on 16 vCPUs, summing to 5.0 min.", "BoltzTraP2, band interpolation and Boltzmann transport, 3 runs (16 atoms, 17 bands): from 8 s (50 irreducible k-points) to 11 s (301 irreducible k-points) on 4 vCPUs (Intel Xeon), summing to 30 s.", "Together these used 83 vCPU-minutes."]}}